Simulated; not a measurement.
{"formula": "Ba4Zr3O10", "space_group": "I4/mmm", "property": "effective masses", "method": {"name": "r²SCAN without spin–orbit coupling or phonons, as the bare bands' conductivity masses, averaged over each edge's carriers at 300 K", "program": "The DFT code and BoltzTraP2 26.3.1"}, "notes": ["A carrier's mass is the harmonic mean over directions.", "The distance to the next band is the least at one k-point, among the states within 0.1 eV of the edge.", "Values are capped at 50 mₑ. A heavier mass is only rough, and the interpolation's noise can make it far too light.", "Coordinates of k are in the reciprocal axes of the conventional cell.", "The remaining notes are on the crystal's structure and ground state.", "The gap in r²SCAN is typically 20 to 30% too narrow, by our tests."], "caution": "Some of these results are doubtful; see the notes after them.", "values": {"electron_mass_mₑ": 0.57, "electron_masses_by_direction_mₑ": {"in the ab plane": 0.38, "along c": "over 50"}, "electron_density_of_states_mass_mₑ": 0.99, "effective_density_of_conduction_states_at_300_K_per_cm3": 2.5e+19, "conduction_bottom_at": "Γ", "distance_to_the_next_conduction_band_eV": 0.05, "hole_mass_mₑ": 4.0, "hole_masses_by_direction_mₑ": {"in the ab plane": 3.5, "along c": 5.9}, "hole_density_of_states_mass_mₑ": 7.4, "effective_density_of_valence_states_at_300_K_per_cm3": 5e+20, "valence_top_at": "zone-boundary point k = (0.5, 0.5, 0)", "distance_to_the_next_valence_band_eV": 0.0}, "structure": {"cell": {"a": 4.204, "c": 30.258}, "sites": [["Ba", "4e", 0, 0, 0.2963], ["Ba", "4e", 0, 0, 0.4311], ["Zr", "2a", 0, 0, 0], ["Zr", "4e", 0, 0, 0.1399], ["O", "4c", 0, 0.5, 0], ["O", "4e", 0, 0, 0.0695], ["O", "4e", 0, 0, 0.2089], ["O", "8g", 0, 0.5, 0.139]], "relaxed_in": "r²SCAN", "starting_structure": "a calculated one from the Alexandria database"}, "ground_state": {"method": "r²SCAN", "program": "dft", "energy_above_hull_meV_per_atom": 0, "magnetic_order": "none"}, "notes_on_the_results": {"notes": ["Electrons, whose edge lies at Γ: 0.38 mₑ in the ab plane and 82 along c, with a harmonic mean of 0.57. Their density-of-states mass, with all bands and valleys, is 0.99 mₑ. At the edge's own wavevector, the next band lies 0.07 eV higher. Among the states within 0.1 eV of the edge, that vertical distance falls to about 0.05 eV."], "on_the_method": {"known_error": "We have no test on bands as narrow as its holes', whose masses depend strongly on the functional, and whose real carriers often hop as small polarons, while in our tests the electrons' masses of 12 semiconductors were 8% off HSE06's."}}, "run_times": {"this_property": ["r²SCAN single point with band energies (17 atoms, 49 k-points, bands at 30 k-points): 28 s on 4 vCPUs (Intel Xeon).", "r²SCAN single point with band energies, 5 runs (17 atoms, 49 k-points): from 7 s (bands at 104 k-points) to 17 s (bands at 320 k-points) on 16 vCPUs (AMD EPYC), summing to 59 s.", "BoltzTraP2, band interpolation and Boltzmann transport (17 atoms, 14 bands, 506 irreducible k-points): 20 s on 4 vCPUs (AMD EPYC).", "Together these used 19 vCPU-minutes."]}}